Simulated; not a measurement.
{"formula": "Y5Al2Sb2", "space_group": "Cmce", "property": "plasma frequency and Fermi velocity", "method": {"name": "r²SCAN+rVV10", "program": "The DFT code and BoltzTraP2 26.3.1", "known_error": "In our tests on 28 metals, its plasma frequencies missed the measured ones by 13% in the median and were mostly too high, most of all in the magnets Fe and FeSn, at 1.7 and 2.6 times the measured."}, "notes": ["BoltzTraP2 interpolated the bands from 538 irreducible k-points. The sums over the Fermi surface are at 300 K, without spin–orbit coupling. The plasma frequency is Drude's, unscreened. All electrons are taken to have one mean free path λ, which isn't calculated. Correlations that make electrons heavier are left out.", "These are the figures of the magnetic order that is given, and can change much with that order."], "caution": "The crystal's structure or ground state is in some doubt; see the notes after the results.", "structure": {"cell": {"a": 15.434, "b": 7.979, "c": 7.976}, "sites": [["Y", "4a", 0, 0, 0], ["Y", "16g", 0.1331, 0.1707, 0.3314], ["Al", "8f", 0, 0.121, 0.6204], ["Sb", "8d", 0.2045, 0, 0]], "relaxed_in": "r²SCAN+rVV10", "starting_structure": "a calculated one from the Alexandria database"}, "values": {"plasma_frequency_eV": 1.28, "rms_fermi_velocity_1e5_m_per_s": 2.09, "resistivity_times_mean_free_path_1e-16_ohm_m2": 69.4, "lowest_plasma_frequency_eV": 1.04, "highest_plasma_frequency_eV": 1.48, "resistivity_times_mean_free_path_along_best_axis_1e-16_ohm_m2": 52.0, "resistivity_times_mean_free_path_along_worst_axis_1e-16_ohm_m2": 104, "spin_polarisation_of_current_percent": 52}, "ground_state": {"method": "r²SCAN+rVV10", "program": "dft", "energy_above_hull_meV_per_atom": 0, "magnetic_order": "ferromagnetic", "kind_of_order_is_decided_in_this_method": false}, "notes_on_the_results": {"notes": ["The plasma frequency is 1.48 eV along c, 1.29 along b and 1.04 along a, with a root mean square of 1.28.", "The resistivity times λ is 52.0 × 10⁻¹⁶ Ω m² along c, 69.6 along b and 104 along a, with a harmonic mean of 69.4.", "The mean plasma frequency is 1.12 eV for the majority spin and 0.63 eV for the minority spin, which add in squares. In these sums the two spins have 0.29 and 0.11 states per eV and atom, with root-mean-square velocities of 2.13 and 1.97 × 10⁵ m/s. With one relaxation time, the current's spin polarisation is 52%, in favour of the majority spin.", "The remaining notes are on the crystal's structure and ground state.", "The magnetic order is undecided, since the lowest states are too close to rank with confidence. DFT often gives a metal weak moments that the real one lacks, so this one's may not be real."]}, "run_times": {"this_property": ["r²SCAN+rVV10 single point with band energies, 7 runs (18 atoms, 200 k-points, spin-polarised): from 28 s (bands at 36 k-points) to 1.9 min (bands at 538 k-points) on 16 vCPUs, summing to 8.2 min.", "BoltzTraP2, band interpolation and Boltzmann transport, 4 runs (18 atoms): from 2 s (16 bands, 36 irreducible k-points) to 5 s (17 bands, 538 irreducible k-points) on 4 vCPUs (AMD EPYC), summing to 13 s.", "Together these used 2.2 vCPU-hours."]}}